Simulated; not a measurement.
{"formula": "MgPdAu6", "space_group": "P-6m2", "property": "Bader charges", "method": {"name": "r²SCAN, with Bader's analysis of the density", "program": "our DFT code", "known_error": "In our tests on over 100 crystals, our DFT code's and VASP's mean charges of an element differed by 0.01 e in the median, and by about 0.3 e at most, in perchlorates, where our DFT code's match a calculation with all the electrons."}, "notes": ["A Bader charge is not an oxidation state: in a salt it's usually smaller, and in an alloy it also counts how the atoms share the space.", "Our own script averages the atoms' charges, and gives any maximum of the density on a bond between two like atoms of a non-metal or metalloid to those atoms.", "Electrons between the atoms, as in an electride, count as an atom's unless the density has a maximum there.", "The values leave out spin–orbit coupling."], "caution": "The crystal's structure or ground state is in some doubt; see the notes after the results.", "values": {"mean_charges_e": {"Mg": 1.65, "Pd": 0.08, "Au": -0.29}, "mean_basin_volumes_Å3": {"Mg": 5.6, "Pd": 15.4, "Au": 19.3}}, "structure": {"cell": {"a": 5.772, "c": 4.733}, "sites": [["Mg", "1a", 0, 0, 0], ["Pd", "1d", "1/3", "2/3", 0.5], ["Au", "3j", 0.4984, 0.5016, 0], ["Au", "3k", 0.8346, 0.1654, 0.5]], "relaxed_in": "r²SCAN", "starting_structure": "a calculated one from the Alexandria database"}, "ground_state": {"method": "r²SCAN", "program": "our DFT code", "energy_above_hull_meV_per_atom": 31, "magnetic_order": "none"}, "notes_on_the_results": {"notes": ["The remaining notes are on the crystal's structure and ground state.", "Another structure of this formula, one built by analogy with a form of MgPtAu₆, in space group I4/mmm, lies 25 meV per atom below the crystal."]}, "run_times": {"this_property": ["Our DFT code, r²SCAN single point with Bader charges (8 atoms, 891 k-points): 27 s on 4 vCPUs (Intel Xeon)."]}}